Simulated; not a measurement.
{"formula": "HfAu3", "space_group": "Pmmn", "property": "optical response and colour of a metal", "method": {"name": "r²SCAN", "program": "dft", "known_error": "In our tests on 21 metals, its reflectance near 633 nm missed the measured one by 4 percentage points in the median, but by 19 to 28 in copper, TiN and AuAl₂, and in an earlier test by 38 in VN."}, "notes": ["The spectrum is that of independent particles, without local fields or spin–orbit coupling. The free electrons' damping isn't calculated, but taken as 0.1 eV. The transitions between bands are smeared by 0.1 eV, and their lifetimes, which would smooth peaks and dips, are left out.", "A reflectance is a flat surface's at normal incidence, and the colour is that of its mirror reflection in daylight. They and ε are means over polarisations. The film is free-standing and has that mean ε, and the sunlight is AM1.5G. The sphere is far smaller than the wavelength, and a value for a range is a mean over photon energy.", "r²SCAN puts the filled d bands of Au too high, so any transitions from them begin too low, in a true metal by some tenths of an eV.", "The lowest plasmon is taken as the first energy at which ε₁ rises through zero with an ε₂ under 2, or under 5 if that zero is sharp. The strongest peak of energy loss can lie far higher. Over 8 eV ε₁ often grazes zero, so the plasmon can be many eV wide, and another zero could have counted. Its energy hasn't been tested against measurement."], "values": {"unscreened_plasma_energy_of_free_electrons_eV": 4.76, "least_unscreened_plasma_energy_over_polarisations_eV": 3.72, "polarisation_of_plasmon_and_onset": "along b", "lowest_plasmon_eV": 12.64, "interband_onset_eV": null, "reflectance_percent": {"450 nm": 46, "550 nm": 49, "633 nm": 54, "650 nm": 55}, "permittivity_at_633_nm": {"ε1": 0.0, "ε2": 16}, "interband_ε2": {"0.5 eV": 40, "0.75 eV": 34, "1 eV": 22, "1.25 eV": 24, "1.5 eV": 21, "2 eV": 15, "3 eV": 11, "5 eV": 12}, "plasmonic_quality_−ε1/ε2_at_633_nm": 0.0, "colour_CIELAB": {"L*": 76, "a*": 1, "b*": 4, "C*": 4}, "sunlight_absorbed_by_an_opaque_piece_percent": 44, "daylight_through_a_10_nm_film_percent": 29, "width_of_hyperbolic_range_eV": 0.0, "absorption_of_a_small_sphere_in_water_um2_per_um3": {"400 to 700 nm": 17, "700 to 1350 nm": 5.4}, "mean_interband_ε2_from_800_to_2500_nm": 28}, "structure": {"origin_choice": 2, "cell": {"a": 4.825, "b": 6.06, "c": 4.915}, "sites": [["Hf", "2a", 0.25, 0.25, 0.1605], ["Au", "2b", 0.25, 0.75, 0.1558], ["Au", "4e", 0.25, 0.5021, 0.6634]], "relaxed_in": "r²SCAN", "starting_structure": "a calculated one from the Materials Project"}, "ground_state": {"method": "r²SCAN", "program": "dft", "energy_above_hull_meV_per_atom": 0, "magnetic_order": "none"}, "notes_on_the_results": {"notes": ["The free electrons' plasma energy is 4.76 eV (4.5 along a, 5.8 along b and 3.7 along c). The plasmon is given for light polarised along b, where the crystal conducts best. That polarisation's ε₁ first rises through zero at 2.85 eV, but with an ε₂ of 7.8 that is too damped to count as a plasmon. The lowest zero that is sharp, or has little loss, is the plasmon at 12.64 eV.", "For light polarised along b, the ε₂ of the transitions between bands is already over 1 at 0.3 eV, the lowest energy that is looked at, so no onset is given. A clear window, in which it stays under 1 just above the plasmon, is looked for only where the plasmon lies under 5 eV.", "At 633 nm, by axis, ε is 3.8 + 13i along a, −9.6 + 12i along b and 5.8 + 24i along c. Depending on the polarisation, it reflects 42% along a, 66% along b and 53% along c, a contrast of 24 points.", "The absorption of a small sphere of it in water has no strong, clear peak between 0.5 and 5 eV, but rises to 40 μm² per μm³ by 5 eV. The sphere's plasmon needs ε₁ near −3.5 and a small ε₂.", "From 0.82 eV to 3.01 eV, ε₁ is negative for one polarisation and positive for another, and that is the widest of several such stretches. But to count as hyperbolic it has to be larger in size than ε₂ in both, and no such range is 0.05 eV wide. Within that stretch it comes nearest at 2.15 eV, where ε is 7.1 + 13i along a, −5.4 + 9.6i along b and 5.4 + 22i along c."]}, "run_times": {"this_property": ["r²SCAN single point with independent-particle optics (8 atoms, 420 k-points, 53 empty bands): 41 min on 4 vCPUs (AMD EPYC)."]}}